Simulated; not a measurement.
{"formula": "Ba5O(PO4)3", "space_group": "P6_3/m", "property": "lattice thermal conductivity", "of": {"temperature_K": 600}, "method": {"name": "the phonons' Boltzmann equation with three-phonon, four-phonon and isotope scattering but none by spins, and wave-like tunnelling between branches, on forces from r²SCAN", "program": "The DFT code, phono3py 4.13 and FourPhonon 1.3, with our own scripts for the force constants", "known_error": "In our tests near 300 K, some in PBEsol, crystals that were too anharmonic for this method or had imaginary modes came out at 0.3 to 4 times the measured value."}, "notes": ["The crystal is taken as perfectly ordered, and any mixing of its elements on one kind of site, as in a solid solution, would usually lower the conductivity, and greatly if their masses differ widely.", "The forces are those of the antiferromagnetic state that was calculated, at 0 K. Heat that the spins carry is left out, and so is their scattering of phonons. That scattering would lower the lattice's part, above all where the spins are disordered. In our test at 300 K, MnF₂, MnO and MnTe, and NiO and Fe₂O₃ with a U, came out at 0.7 to 1.4 times their measured conductivities, but Cr₂O₃ at 3.4 times.", "An element's sites are numbered in the order in which the structure lists them.", "Wavevectors q are in the reciprocal axes of the conventional cell.", "The remaining notes are on the crystal's structure and ground state.", "Where the moments lie on non-metals, the gap in r²SCAN can be far narrower than a hybrid functional's.", "r²SCAN can choose the wrong magnetic order, or give one to a crystal that really has none."], "caution": "Some of these results are doubtful; see the notes after them.", "values": {"conductivity_W_per_m_K": null}, "structure": {"cell": {"a": 10.25, "c": 7.747}, "sites": [["Ba", "4f", "1/3", "2/3", 0.0007], ["Ba", "6h", 0.02, 0.2662, 0.25], ["P", "6h", 0.4032, 0.367, 0.25], ["O", "2a", 0, 0, 0.25], ["O", "6h", 0.1356, 0.6564, 0.25], ["O", "6h", 0.5445, 0.1223, 0.25], ["O", "12i", 0.0832, 0.349, 0.5877]], "relaxed_in": "r²SCAN", "starting_structure": "a calculated one from the Alexandria database"}, "ground_state": {"method": "r²SCAN", "program": "dft", "energy_above_hull_meV_per_atom": 47, "magnetic_order": "antiferromagnetic"}, "notes_on_the_results": {"notes": ["The conductivity isn't settled, since at 600 K the calculated widths of its phonons are on average 25.6% of their frequencies, counting none as over 100%, and we trust this perturbation theory only up to 8%. Without four-phonon scattering, whose calculated rates are unsure once they are so high, the mean width would be 12.6%. The fitted force constants give no imaginary phonon.", "The solution itself came to 0.53 W/(m K), as a mean over directions. That and the figures below may be far off, and count as no values. In our tests, crystals that were too anharmonic mostly came out at 0.4 to 0.9 times their measured conductivities, but CuI at 4 times. The force constants were fitted to the forces in 34 randomly displaced supercells, with Born charges found by perturbation theory with PBEsol, on the crystal as relaxed in that.", "By direction, the solution came to 0.52 W/(m K) in the plane of a and b, and 0.55 along c.", "The heat capacity is 2.21 MJ/(m³ K). In displacements as large as classical thermal motion's, the cubic forces are 20% of the harmonic ones. The strongest bonds set that figure, which says little of a loosely held atom. Over all the modes, most of which carry little heat, the phonons' widths are on average 25.6% of their frequencies, and would be 12.6% without four-phonon scattering. Four-phonon collisions make 33% of the scattering of those that carry the heat.", "Half of the heat is carried by phonons below 33 cm⁻¹, and nine tenths below 419, in a spectrum that reaches 1065 and whose widest gap runs from 581 to 925. Half is carried by free paths of over 1.7 nm, in modes that hold 0.41% of the heat capacity. Half is carried by phonons that are faster than 2.0 km/s, and half by those that live longer than 0.84 ps. These medians follow whichever modes still carry the heat, so more scattering can raise them.", "By frequency, in steps of 100 cm⁻¹ from zero, the shares of the heat are 71, 12, 4, 2, 4 and 4%, with 3% above 600. By branch, counted from the lowest at each wavevector, the first 6 carry 23, 25, 2, 8, 1 and 2%, and the other 120 together 38%.", "These are the 8 modes with the largest shares of the heat on this mesh of 125 wavevectors, each with its number of equivalent wavevectors, its frequency, speed and lifetime, and their joint share: branch 2 at q = (1/5, 0, 0), ×6, 18 cm⁻¹, 2.2 km/s, 3.3 ps, 8.6%; branch 1 at q = (1/5, 0, 1/5), ×12, 27 cm⁻¹, 2.1 km/s, 1.8 ps, 8.3%; branch 4 at q = (1/5, 0, 0), ×6, 33 cm⁻¹, 4.2 km/s, 0.84 ps, 7.5%; branch 2 at q = (0, 0, 1/5), ×2, 22 cm⁻¹, 2.4 km/s, 5.7 ps, 7.3%; branch 1 at q = (0, 0, 1/5), ×2, 22 cm⁻¹, 2.4 km/s, 5.7 ps, 7.3%; branch 1 at q = (1/5, 0, 0), ×6, 17 cm⁻¹, 2.2 km/s, 2.8 ps, 6.9%; branch 2 at q = (1/5, 0, 1/5), ×12, 28 cm⁻¹, 2.1 km/s, 0.80 ps, 3.8%; branch 2 at q = (1/5, 0, 2/5), ×12, 42 cm⁻¹, 1.6 km/s, 1.1 ps, 2.2%. The modes nearest Γ also stand for the longer waves that the mesh misses, so their shares, and those of the lowest frequencies, depend on the mesh. The four-phonon rates are sampled at random, so the lifetime and share of a mode that is scattered mostly that way can be far off.", "It would be 16% higher without four-phonon scattering, the same with one isotope of each element, and the same by relaxation times, which treat every collision as resisting the flow. Tunnelling between modes gives 83% of it, or 0.44 W/(m K), which is left out of the shares of the heat above. Our own correction for the longest sound waves, which phono3py's mesh samples poorly, gives 3% of the conductivity. In grains of 100 nm, whose walls scatter every phonon, it is 0.53 W/(m K), or 100% as much. That includes 0.44 W/(m K) of tunnelling, which was calculated again with the walls' scattering added to the modes' widths. Of the heat in those grains, tunnelling aside, half is carried below 37 cm⁻¹ and nine tenths below 422, and the lowest three branches carry 49%. With tunnelling, the conductivity within such a grain is 0.52 W/(m K) along a, 0.52 along b and 0.54 along c. Tunnelling isn't calculated again for the mean values without four-phonon scattering and with one isotope of each element, but is held at 0.44 W/(m K).", "By the fitted force constants, the lowest optical mode at Γ is 34 cm⁻¹, moving the atoms mostly along c, with 97% of its kinetic energy on O (88% on O1); and the lowest mode of the waves that double the cell, at M, is 28 cm⁻¹, moving the atoms mostly along c, with 86% of its kinetic energy on O (71% on O1 and 12% on O4) and 13% on Ba. Under 40 cm⁻¹ the fit can be off by tens of cm⁻¹, and can hide a weak instability. A mode can be low because its atoms are heavy, so these shares needn't show which atom is held most loosely.", "At 600 K its phonons are strongly damped. Heat then also shifts their frequencies, which is left out, and can change the value by a third or more. The widths and the four-phonon share may be too high, and the conductivity too low, since the crystal has stiff bonds, with phonons up to 1065 cm⁻¹, and where such bonds swing, as in a molecular ion, this method can overstate four-phonon scattering.", "A separate calculation of its harmonic spectrum, by frozen waves, found no imaginary mode at its own wavevectors.", "The remaining notes are on the crystal's structure and ground state.", "In rougher runs, whose k-points may differ, another magnetic order lies only 2.7 meV per magnetic atom above the one that is given, and has a gap in r²SCAN that is about 0.3 eV narrower."]}, "run_times": {"this_property": ["Drawing of randomly displaced supercells: 4 s on 4 vCPUs (AMD EPYC).", "r²SCAN single point, 38 runs (spin-polarised): from 72 s (126 atoms, 4 k-points) to 78 min (210 atoms, 12 k-points) on 16 vCPUs, summing to 5.4 h.", "PBEsol single point (42 atoms, 3×3×3 k-mesh, spin-polarised): 59 s on 4 vCPUs (Intel Xeon).", "PBEsol single point (42 atoms, 80 k-points, spin-polarised): 42 s on 16 vCPUs (Intel Xeon).", "PBEsol relaxation (42 atoms, 36 k-points, spin-polarised, 6 steps): 54 s on 16 vCPUs (Intel Xeon).", "PBEsol single point with band energies, 2 runs (42 atoms, 80 k-points, spin-polarised): 46 s (bands at 11 k-points) and 2.3 min (bands at 51 k-points) on 16 vCPUs (Intel Xeon).", "PBEsol DFPT permittivity and Born charges with their ground state (42 atoms, 80 k-points, further k-points of its own for the field's response, spin-polarised): 10 min on 16 vCPUs (Intel Xeon).", "phono3py and FourPhonon, phonon Boltzmann transport with three-phonon scattering and randomly sampled four-phonon processes, after a fit of force constants to given forces (42 atoms, 125 three-phonon q-points): 5.2 min on 16 vCPUs (AMD EPYC).", "Together these used 92 vCPU-hours."]}}